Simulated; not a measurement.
{"formula": "Ra3TiNb2O9", "space_group": "C2/m", "property": "altermagnetism and spin splitting", "method": {"name": "r²SCAN+U (U = 1.4 eV on Ti)", "program": "dft", "known_error": "Its classing of a given order agreed with a second analysis for all 137 antiferromagnets in our tests, so it is as sure as the calculated order and structure."}, "notes": ["These values belong to the calculated collinear order, which may well not be the real one, and another order would have others.", "The values leave out spin–orbit coupling.", "The remaining notes are on the crystal's structure and ground state.", "Nearly all the compounds of Ra from which the hull is built are copies of like elements' compounds, so a missing competing phase is likelier than usual.", "r²SCAN+U can choose the wrong magnetic order, or give one to a crystal that really has none.", "A U can give moments to a compound with one d electron that really has none, as it does the metal SrVO₃, and VO₂, whose ions really pair.", "With a U, an order of the d orbitals can distort a crystal far more than it really does."], "caution": "Some of these results are doubtful; see the notes after them.", "structure": {"cell": {"a": 10.133, "b": 5.851, "c": 7.154, "beta": 90.45}, "sites": [["Ra", "2a", 0, 0, 0], ["Ra", "4i", 0.3316, 0, 0.6659], ["Ti", "2c", 0, 0, 0.5], ["Nb", "4i", 0.3337, 0, 0.1733], ["O", "2b", 0, 0.5, 0], ["O", "4e", 0.25, 0.25, 0], ["O", "4i", 0.1718, 0, 0.3276], ["O", "8j", 0.0833, 0.255, 0.6692]], "relaxed_in": "r²SCAN+U (U = 1.4 eV on Ti)", "starting_structure": "a guess, made by putting other elements into another crystal's structure, with its cell estimated from like compounds, by learned potentials and a fit to DFT's volumes"}, "values": {"is_altermagnet": false, "largest_spin_moment_within_a_sphere_μB": 0.73}, "ground_state": {"method": "r²SCAN+U", "program": "dft", "energy_above_hull_meV_per_atom": 0, "magnetic_order": "antiferromagnetic", "kind_of_order_is_decided_in_this_method": false}, "notes_on_the_results": {"notes": ["In the calculated order, spins are opposed in 2/3 of the Ti–Ti pairs at 5.85 Å and in none at 7.15 Å. The real crystal's pattern can be another.", "It isn't an altermagnet, since a translation takes one spin's atoms to the other's, which makes the two spins' bands the same at every k-point. It isn't ranked against other sorts of order, since a lower state was reached in which they weren't tried.", "The remaining notes are on the crystal's structure and ground state.", "The crystal's structure is within 0.1 Å of space group P-3m1.", "The crystal's relaxation began in space group P-3m1 with 15 atoms in the primitive cell, and didn't keep that symmetry.", "The magnetic order is undecided, since a last start reached a state below the one that is given, and no other orders were tried there.", "Against the structure on which the magnetic orders were first compared, the lowest one's relaxation shifts atoms by up to 0.07 Å.", "Relaxed from the opposed order's symmetrised structure and larger moments, the crystal reaches a state with parallel spins that lies 28 meV per Ti below the state that is given. So it would distort, and the values are the undistorted crystal's.", "The ground state's Fermi level lies about 1.1 eV above a gap of about 2.3 eV, with 4 electrons between them for every 30 atoms.", "The crystal comes out as a metal with its U, which suits insulators: a U favours moments, and an order of charges or orbitals that would open a gap can be missed."]}}